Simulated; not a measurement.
{"series": "H replaced by X (1.1 per nm², or 1/16 for each (1×1) cell of the unreconstructed face), on diamond(111), with one H on each top C atom", "what_changes": "the halogen X", "about": "These values are gathered from the members' own records, and the series may have further members that aren't given here. A pair of members is compared in the methods that have both. The methods disagree on it if two put it in opposite orders, each by more than any stated margin, and it's otherwise too close to tell if one is within that margin. Signs are counted likewise. A percentage is null where the mean size is within the margin. Agreement between methods doesn't show that they're right.", "quantities": [{"quantity": "the mean energy of H(surface) + HX(g) → X(surface) + H₂(g), in eV", "methods_and_checks": ["r²SCAN+rVV10, on the lowest structures that a search on learned potentials and DFT's relaxations found. A mean or a change counts from the starting surface. RPBE, rev-vdW-DF2 and HSE06 are single points on the r²SCAN+rVV10 structures and lattice, and of those only rev-vdW-DF2 has dispersion. The cell keeps the untreated lattice, so a modified layer can be strained. Energies have no zero-point, thermal or spin–orbit terms, and none is a barrier. Against measurements, r²SCAN+rVV10 overbound atoms on metals by a mean 12% of their bonds (28% for halogens), where RPBE erred by 5%, and its shifts of levels were off by 38%. Both missed our marks. No binding energy was checked on a semiconductor."], "members": [{"member": "F", "note": "The added atoms lie on the surface, and break none of its back bonds.", "r²SCAN+rVV10": 0.61, "RPBE": 0.84, "rev-vdW-DF2": 0.62, "HSE06": 0.84}, {"member": "Cl", "note": "The added atoms lie on the surface, and break none of its back bonds.", "r²SCAN+rVV10": 0.6, "RPBE": 0.98, "rev-vdW-DF2": 0.54, "HSE06": 0.9}, {"member": "Br", "note": "The added atoms lie on the surface, and break none of its back bonds.", "r²SCAN+rVV10": 0.53, "RPBE": 0.94, "rev-vdW-DF2": 0.48, "HSE06": 0.89}, {"member": "I", "note": "The added atoms lie on the surface, and break none of its back bonds.", "r²SCAN+rVV10": 0.5, "RPBE": 0.96, "rev-vdW-DF2": 0.45, "HSE06": 0.91}], "agreement": {"margin": 0.03, "all methods": {"on_each_member's_sign": {"agree": 4, "disagree": 0}, "on_each_pair's_order": {"agree": 0, "disagree": 3, "too_close_to_tell": 3}}, "RPBE against r²SCAN+rVV10": {"on_each_member's_sign": {"agree": 4, "disagree": 0}, "on_each_pair's_order": {"agree": 1, "disagree": 2, "too_close_to_tell": 3}, "mean_difference": 0.37, "mean_absolute_difference_as_percent_of_the_mean_size": 66.1, "mean_absolute_difference_in_changes_between_members_as_percent_of_their_mean_size": 180.0}, "rev-vdW-DF2 against r²SCAN+rVV10": {"on_each_member's_sign": {"agree": 4, "disagree": 0}, "on_each_pair's_order": {"agree": 4, "disagree": 0, "too_close_to_tell": 2}, "mean_difference": -0.0375, "mean_absolute_difference_as_percent_of_the_mean_size": 7.6, "mean_absolute_difference_in_changes_between_members_as_percent_of_their_mean_size": 52.5}, "HSE06 against r²SCAN+rVV10": {"on_each_member's_sign": {"agree": 4, "disagree": 0}, "on_each_pair's_order": {"agree": 0, "disagree": 2, "too_close_to_tell": 4}, "mean_difference": 0.325, "mean_absolute_difference_as_percent_of_the_mean_size": 58.0, "mean_absolute_difference_in_changes_between_members_as_percent_of_their_mean_size": 150.0}}}, {"quantity": "the rise of the vacuum level over the slab's inside, in eV", "methods_and_checks": ["r²SCAN+rVV10, on the lowest structures that a search on learned potentials and DFT's relaxations found. A mean or a change counts from the starting surface. RPBE, rev-vdW-DF2 and HSE06 are single points on the r²SCAN+rVV10 structures and lattice, and of those only rev-vdW-DF2 has dispersion. The cell keeps the untreated lattice, so a modified layer can be strained. Energies have no zero-point, thermal or spin–orbit terms, and none is a barrier. Against measurements, r²SCAN+rVV10 overbound atoms on metals by a mean 12% of their bonds (28% for halogens), where RPBE erred by 5%, and its shifts of levels were off by 38%. Both missed our marks. No binding energy was checked on a semiconductor."], "members": [{"member": "F", "r²SCAN+rVV10": 0.32, "RPBE": 0.31, "rev-vdW-DF2": 0.3, "HSE06": 0.35}, {"member": "Cl", "r²SCAN+rVV10": 0.46, "RPBE": 0.45, "rev-vdW-DF2": 0.42, "HSE06": 0.48}, {"member": "Br", "r²SCAN+rVV10": 0.57, "RPBE": 0.55, "rev-vdW-DF2": 0.51, "HSE06": 0.58}, {"member": "I", "r²SCAN+rVV10": 0.71, "RPBE": 0.69, "rev-vdW-DF2": 0.64, "HSE06": 0.72}], "agreement": {"margin": 0.03, "all methods": {"on_each_member's_sign": {"agree": 4, "disagree": 0}, "on_each_pair's_order": {"agree": 6, "disagree": 0}}, "RPBE against r²SCAN+rVV10": {"on_each_member's_sign": {"agree": 4, "disagree": 0}, "on_each_pair's_order": {"agree": 6, "disagree": 0}, "mean_difference": -0.015, "mean_absolute_difference_as_percent_of_the_mean_size": 2.9, "mean_absolute_difference_in_changes_between_members_as_percent_of_their_mean_size": 3.1}, "rev-vdW-DF2 against r²SCAN+rVV10": {"on_each_member's_sign": {"agree": 4, "disagree": 0}, "on_each_pair's_order": {"agree": 6, "disagree": 0}, "mean_difference": -0.0475, "mean_absolute_difference_as_percent_of_the_mean_size": 9.2, "mean_absolute_difference_in_changes_between_members_as_percent_of_their_mean_size": 13.3}, "HSE06 against r²SCAN+rVV10": {"on_each_member's_sign": {"agree": 4, "disagree": 0}, "on_each_pair's_order": {"agree": 6, "disagree": 0}, "mean_difference": 0.0175, "mean_absolute_difference_as_percent_of_the_mean_size": 3.4, "mean_absolute_difference_in_changes_between_members_as_percent_of_their_mean_size": 5.5}}}, {"quantity": "the energy to take off CX(g), in eV", "methods_and_checks": ["r²SCAN+rVV10. Each value is one local removal from the lowest structure that a search found, with ligands from within 5 Å. What stays behind was only relaxed, so a value is an upper bound, and can jump by several eV between members with the atom that was within reach and how well its hole heals. All the methods share those structures, so their agreement doesn't make such a jump a trend in etching. None has been checked against a measurement. RPBE, rev-vdW-DF2 and HSE06 are single points on the r²SCAN+rVV10 structures and lattice, and of those only rev-vdW-DF2 has dispersion. The cell keeps the untreated lattice, so a modified layer can be strained. Energies have no zero-point, thermal or spin–orbit terms, and none is a barrier."], "members": [{"member": "F", "note": "Bonds cut: 3 C–C. It had 1 of its 1 ligand already.", "r²SCAN+rVV10": 9.94, "RPBE": 8.9, "rev-vdW-DF2": 9.85, "HSE06": 10.11}, {"member": "Cl", "note": "Bonds cut: 3 C–C. It had 1 of its 1 ligand already.", "r²SCAN+rVV10": 10.0, "RPBE": 8.75, "rev-vdW-DF2": 9.94, "HSE06": 10.11}, {"member": "Br", "note": "Bonds cut: 3 C–C. It had 1 of its 1 ligand already. For this product no atom was tried with its neighbours' ligands, which could cost less.", "r²SCAN+rVV10": 10.12, "RPBE": 8.81, "rev-vdW-DF2": 10.03, "HSE06": 10.2}, {"member": "I", "note": "Bonds cut: 3 C–C. It had 1 of its 1 ligand already.", "r²SCAN+rVV10": 10.17, "RPBE": 8.79, "rev-vdW-DF2": 10.06, "HSE06": 10.21}], "agreement": {"margin": 0.03, "all methods": {"on_each_member's_sign": {"agree": 4, "disagree": 0}, "on_each_pair's_order": {"agree": 2, "disagree": 3, "too_close_to_tell": 1}}, "RPBE against r²SCAN+rVV10": {"on_each_member's_sign": {"agree": 4, "disagree": 0}, "on_each_pair's_order": {"agree": 2, "disagree": 3, "too_close_to_tell": 1}, "mean_difference": -1.24, "mean_absolute_difference_as_percent_of_the_mean_size": 12.4, "mean_absolute_difference_in_changes_between_members_as_percent_of_their_mean_size": 133.3}, "rev-vdW-DF2 against r²SCAN+rVV10": {"on_each_member's_sign": {"agree": 4, "disagree": 0}, "on_each_pair's_order": {"agree": 5, "disagree": 0, "too_close_to_tell": 1}, "mean_difference": -0.0875, "mean_absolute_difference_as_percent_of_the_mean_size": 0.9, "mean_absolute_difference_in_changes_between_members_as_percent_of_their_mean_size": 18.5}, "HSE06 against r²SCAN+rVV10": {"on_each_member's_sign": {"agree": 4, "disagree": 0}, "on_each_pair's_order": {"agree": 4, "disagree": 0, "too_close_to_tell": 2}, "mean_difference": 0.1, "mean_absolute_difference_as_percent_of_the_mean_size": 1.0, "mean_absolute_difference_in_changes_between_members_as_percent_of_their_mean_size": 51.9}}}]}